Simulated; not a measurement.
{"fragment": "SiH3Cl", "formula": "SiH3Cl", "covered_by": "PF3*, 3 in the cell, or 2.9 a nm²", "face": "δ-Ni₂Si(100)", "about": "Part of a network of reactions for the thermal atomic layer deposition of Ni2Si on itself. The slab was cut from the crystal at rev-vdW-DF2's lattice (a = 5.016, b = 3.715, c = 7.040 Å), and is 6.9 Å thick, with its lowest 44% of atoms held and Ni outermost. In rev-vdW-DF2 it had the lowest surface energy, by only 1 to 3%, of 57 endings of 9 low-index faces that aren't polar, each in its smallest cell, at chemical potentials midway between those of the film's equilibria with its two neighbouring solids. In rev-vdW-DF2's tests of this slab with Cl, CO and an adatom, a finer k-mesh than the energies' moved an energy of adsorption by up to 0.007 eV (0.5%), a wider cell (where the site was the same) by 0.009 eV (0.7%), and more held layers by 0.07 eV (5.0%), where the percentages are of those energies' mean size. The film is taken to be this form of the crystal, though it may grow in another, or be amorphous.", "method": "Plane-wave PAW DFT in our DFT code. rev-vdW-DF2 made the structures and vibrations, from starts that learned potentials proposed, and r²SCAN+rVV10, optB88-vdW and RPBE are single points on those structures. optB88-vdW is close kin to rev-vdW-DF2, so their agreement shows little. RPBE has no dispersion, so it binds large fragments too weakly, to the slab and to each other. A star marks what is adsorbed. Energies are electronic, with no zero-point energy unless they say so. PET-MAD ran with D3 dispersion. The slab is Ni48Si24, with its lowest 32 atoms held, in a cell of 1.05 nm² by 25 Å, with a dipole correction. Its k-mesh is 2×2 shifted for structures and 3×3 for energies, which are extrapolated from a Gaussian smearing of 0.2 eV. Each energy had a search for lower electronic states. rev-vdW-DF2's also tested for a magnet, and the other methods have spin only where it found one. In a bond or a structure the slab's atoms are marked (s) and the layer's (l), and z is from the slab's highest atom under the layer alone. Atoms count as bonded within 1.22 times the sum of their covalent radii plus 0.1 Å, and hollows of different stacking aren't told apart. Wavenumbers are with the slab held still, so by the reduced mass the stretch of a bond to one of its atoms is too low, by up to about half where that atom is much the lighter. The layer is held still too, so the stretch of a heavy atom's bond to one of its light atoms can be several times too low. The layer's copies are spectators, and whatever the equation names is added to them. Every structure has that same count, which stay whole on the slab but are arranged anew, and its energy is taken against the layer alone, as its own search arranged it, which needn't be the lowest way. What is added can squeeze the spectators into the rest of a small cell, which can cost more than on a wide face at this coverage. Only a metal atom that is added, bare or in a complex, may bond to spectators, and not if one of its ligands is their like. Any other bond to one counts as another species, and so as another step. Whether such a layer would form, or last at a process's temperature, isn't tested here.", "the_layer_alone_in_rev-vdW-DF2": {"copies_by_their_bonds": {"P to 1 Ni": 3}}, "known_errors": ["Against 9 binding energies of H, O and small molecules on Ru, Rh and Ir, derived from measurements, the mean absolute error was 0.33 eV (29% of the mean size) in rev-vdW-DF2, 0.49 (43%) in r²SCAN+rVV10, 0.33 (29%) in optB88-vdW and 0.29 (25%) in RPBE. In rev-vdW-DF2, all of them were too strong. RPBE's error is mostly that of NH₃ and two alkanes, which it binds too weakly or not at all. In rev-vdW-DF2, 7 differences between them of over 0.2 eV (0.61 on average) were 25% off, and 100% had the right sign. So rev-vdW-DF2 missed our pass mark (0.2 eV and 25%, with differences under 50% off and 85% right in sign). Trends between faces are barely tested. No measured case had a halogen, a precursor or a large ligand, or was on Mo or a compound.", "That check is of clean faces. Among spectators only two values were checked, water's binding among O on Ru and CO's barrier to burning among O on Rh (with 0.44 of a layer, against the measured 0.5), and the mean absolute error was 0.18 eV (20% of the mean size) in rev-vdW-DF2, 0.33 (37%) in r²SCAN+rVV10, 0.18 (21%) in optB88-vdW and 0.27 (30%) in RPBE. These are too few for a pass.", "A lower arrangement may exist. A fragment that is no step's reactant has seldom had such a start.", "Of 161 random states and tops on covered faces, a search twice as long from another seed found one lower by over 0.1 eV for 29 (18%), by 1.12 eV at most, and only a higher one for 25. It found one for 1 of the 2 that had none.", "In 14 random cases with no spin in the narrower cells, VASP's r²SCAN+rVV10 gave the saddles' heights over their two ends within 0.008 eV of this program's on average (1.0% of their mean size), and 0.04 eV at worst."], "search": "The learned potential PET-MAD relaxed 56 starts, and then 48 changes to the lowest. The starts brought the free molecule down onto the layer or into a hole in it, or took its poses from the clean face, so a lower form may lie behind a barrier. Some were set aside, as it broke up (7 starts); a spectator broke up (2 starts). Another learned potential relaxed the lowest again. DFT relaxed 7 of the proposed structures. The given state is from one that was taken from the path of a step.", "reaction": "SiH3Cl(g) → SiH3Cl*", "its_energy_eV": {"covered": {"rev-vdW-DF2": -1.61, "r²SCAN+rVV10": -1.83, "optB88-vdW": -1.57, "RPBE": -0.85, "range": "0.98 eV, 67% of their mean size (0.26 eV without RPBE)", "signs": "agree"}, "clean": {"rev-vdW-DF2": -1.84, "r²SCAN+rVV10": -2.12, "optB88-vdW": -1.7, "RPBE": -1.07}}, "rise_from_the_clean_face_eV": {"rev-vdW-DF2": 0.23, "r²SCAN+rVV10": 0.29, "optB88-vdW": 0.13, "RPBE": 0.22, "range": "0.16 eV, 74% of their mean size (0.16 eV without RPBE)", "signs": "agree"}, "entrance": "PET-MAD pressed the molecule through the layer onto the slab and lifted it off in several ways, and DFT relaxed only the highest point of the lowest one or two, with the height of its centre held and springs that keep its bonds from stretching far, which can raise it. A point whose layer then moved by over 0.8 Å is passed over, so the easiest way in may be lower. It lay 5.4 Å from the slab, and at -0.13 eV against the free molecule in rev-vdW-DF2. So no clear barrier over the gas was seen, but the potential may hide one further in. The layer moved by up to 0.7 Å in that relaxation, so a point further in may lie higher.", "in_rev-vdW-DF2": {"bonded": "Si to 2 Ni; H to 1 Ni (×2)", "bonded_on_the_clean_face": "Si to 2 Ni; H to 1 Ni (×2); Cl to 1 Ni", "bonds_to_the_slab_Å": {"Si1–Ni(s)": [2.27, 2.29], "H3–Ni(s)": [1.57], "H4–Ni(s)": [1.54]}, "own_bonds_Å": {"Si1–H2": 1.49, "Si1–H3": 1.74, "Si1–H4": 1.81, "Si1–Cl5": 2.08}, "bader_charge_e": 0.02, "bader_charges_e": {"Si1": 2.1, "H2": -0.62, "H3": -0.41, "H4": -0.32, "Cl5": -0.73}, "work_function_eV": {"the_layer_alone": 5.45, "with_it": 5.49}, "wavenumbers_cm-1": "52 80 135 205 282 425 499 516 631 743 791 992 1633 1697 2180", "to_the_nearest_spectators_Å": ["Cl5–P(l) 3.61", "H3–P(l) 4.08", "Si1–P(l) 4.17"], "structure_Å": "Si1 0.00 0.00 1.69; H2 -0.79 0.97 2.49; H3 -1.12 -1.32 1.59; H4 1.16 1.22 1.01; Cl5 1.40 -0.80 3.00; Ni(s) 0.78 0.63 -0.37; Ni(s) -0.95 -1.22 0.03; P(l) 1.78 -4.25 2.01; P(l) -3.87 -4.34 1.73; P(l) -3.93 1.34 2.03"}, "doubts": ["Some of these results are doubtful; see the notes after them."], "notes_on_the_results": {"doubts": ["In rev-vdW-DF2 2 of 7 starts of SiH3Cl* didn't stay as they were. The lowest of those became SiH2Cl* + H*, 0.05 eV below the given state, which may be short-lived.", "On PET-MAD 8 of 56 starts of SiH3Cl* broke up, so it may split where it reaches the slab, as most of those starts put it in a ready hole in the layer. Its state is only the lowest that stayed whole.", "On PET-MAD 8 of 40 starts of SiH3Cl* on the clean face broke up, so it may split as it lands. Its state is only the lowest that stayed whole."]}, "run_times": ["a search for a fragment's layers with the learned potential PET-MAD (120 atoms): 4,139 s on 16 vCPUs (AMD EPYC).", "anneals by molecular dynamics, and relaxations with a learned potential, and not DFT (84 atoms): 119 s on one shared H100.", "relaxations with a learned potential, and not DFT, 2 runs (84 to 89 atoms): 1 s each on one shared H100.", "rev-vdW-DF2 relaxation of a slab in our DFT code, 12 runs (84 to 89 atoms): 66 to 321 s each on 16 vCPUs (AMD EPYC, Intel Xeon).", "rev-vdW-DF2 single point on a slab in our DFT code, with a search for lower electronic states, 7 runs (84 to 89 atoms): 36 to 948 s each on 16 vCPUs (AMD EPYC, Intel Xeon).", "a search for a fragment's poses with the learned potential PET-MAD (77 atoms): 383 s on 16 vCPUs (AMD EPYC).", "a search for a fragment's poses among spectators with the learned potential PET-MAD (89 atoms): 800 s on 16 vCPUs (AMD EPYC).", "r²SCAN+rVV10 single point on a slab in our DFT code, with a search for lower electronic states, 4 runs (84 to 89 atoms): 127 to 604 s each on 16 vCPUs (AMD EPYC, Intel Xeon).", "optB88-vdW single point on a slab in our DFT code, with a search for lower electronic states, 4 runs (84 to 89 atoms): 57 to 151 s each on 16 vCPUs (AMD EPYC, Intel Xeon).", "RPBE single point on a slab in our DFT code, with a search for lower electronic states, 4 runs (84 to 89 atoms): 37 to 99 s each on 16 vCPUs (AMD EPYC, Intel Xeon).", "rev-vdW-DF2 force constants of an adsorbate by finite differences in our DFT code (89 atoms): 890 s on 16 vCPUs (Intel Xeon).", "rev-vdW-DF2 relaxation with a molecule's height held in our DFT code, with the learned potential PET-MAD choosing the steps, 2 runs (89 atoms): 145 to 230 s each on 16 vCPUs (AMD EPYC, Intel Xeon)."]}